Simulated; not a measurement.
{"formula": "CaLa5Se6", "space_group": "C2/m", "property": "orbital make-up of the electronic states", "method": {"name": "r²SCAN+rVV10, with Löwdin's projections of the states", "program": "our DFT code", "known_error": "In our tests on 61 crystals, our DFT code and VASP agreed within 0.05 eV on a centre and 1 point on a share nine times in ten, but another choice of orbitals often changes a share by 10 to 60% of itself, and typically moves a centre by 0.1 eV, or by 0.3 for an early metal's d and 0.7 for a metal's p."}, "notes": ["Our DFT code projects the states on free atoms' orbitals, made orthogonal by Löwdin's method, and our own script averages over energy, so counts and shares are approximate.", "A shell's centre is the mean energy of the middle 80% of its filled states, over all its element's atoms, and its marks are the means around their 10% and 90% points. Its count includes its share of the bonds, so a formally empty shell has one too.", "Energies are from the Fermi level, and states are counted down to −12 eV, or −17 for La 5d and Se 4p. A shell may have gaps between its marks, so its centre is a mean and needn't be a level. Weight in a distant band can pull a mark far out, and the centre too.", "Densities of states are of both spins, and are converged to about 5%, except beside narrow peaks and in dips. Those at the Fermi level are averaged over about 0.1 eV, so beside a steep edge they take in its tail.", "The rest of the states lies in shells that aren't named, such as most elements' outer s, or in no orbital, as between the atoms. Most metals' empty p shells aren't projected on, so their neighbours' counts and shares take in part of that weight.", "The empty d shell of Ca is projected on for the shares, and not for the counts.", "The d shells of Ca and La are wide enough to take in part of the neighbours' states, so their weight in the filled states and at the Fermi level can be too high.", "The f shell of La is empty in the free atom, so its count is mixed in from other states, and its weight in the filled states and at the Fermi level depends much on the projection.", "These states are calculated without spin–orbit coupling, which would split Se 4p."], "values": {"filled_shells": {"La 5d": {"electrons_per_atom": 2.1, "centre_eV": null, "lower_mark_eV": null, "upper_mark_eV": -0.3}, "La 4f": {"electrons_per_atom": 0.2, "centre_eV": -2.45, "lower_mark_eV": -4.7, "upper_mark_eV": -0.1}, "Se 4p": {"electrons_per_atom": 4.6, "centre_eV": -4.42, "lower_mark_eV": -5.4, "upper_mark_eV": -3.7}}, "states_at_the_fermi_level_per_eV_per_atom": 0.49, "mean_states_per_eV_per_atom_in_ranges_from_the_fermi_level": {"−1.5 to 0 eV": 0.27, "−0.3 to 0 eV": 0.43, "0 to 0.3 eV": 0.58, "0 to 1.5 eV": 1.35}, "shares_at_the_fermi_level_percent": {"La 5d": 70, "La 4f": 16, "Se 4p": 6, "Ca 3d": 4, "the rest": 6}, "states_at_the_fermi_level_per_eV_per_atom_of_its_element": {"Ca 3d": 0.22, "La 5d": 0.82, "La 4f": 0.18, "Se 4p": 0.056}}, "structure": {"cell": {"a": 7.42, "b": 12.87, "c": 7.391, "beta": 109.59}, "sites": [["Ca", "2a", 0, 0, 0], ["La", "2d", 0, 0.5, 0.5], ["La", "4g", 0, 0.3336, 0], ["La", "4h", 0, 0.1686, 0.5], ["Se", "4i", 0.2425, 0, 0.7544], ["Se", "8j", 0.2437, 0.1624, 0.2444]], "relaxed_in": "r²SCAN+rVV10", "starting_structure": "a calculated one from the Alexandria database"}, "ground_state": {"method": "r²SCAN+rVV10", "program": "our DFT code", "energy_above_hull_meV_per_atom": 23, "magnetic_order": "none"}, "notes_on_the_results": {"notes": ["Part of La 5d lies far down, among the s bands, which pull its lower mark down to −9.5 eV, and can pull its centre too, which comes out at −3.31 eV, so neither is given as a value.", "Within 1.5 eV of the Fermi level the density of states, per eV and atom and averaged over about 0.1 eV, is highest (5.82) at the upper end of that range. Within 1.5 eV of the Fermi level it is lowest (0.064) at the lower end of that range."]}, "run_times": {"this_property": ["Our DFT code, r²SCAN+rVV10 single point with density of states, 2 runs (12 atoms, 180 k-points, 1,210-point k-mesh for the density of states): 78 to 90 s each on 16 vCPUs (AMD EPYC).", "Of these, the runs added for the analysis of the shells (methods run: r²SCAN+rVV10) used 21 vCPU-minutes.", "Of these, the runs added for the analysis of the Fermi level (methods run: r²SCAN+rVV10) used 24 vCPU-minutes.", "A calculation may also rest on runs that weren't added for it."]}}